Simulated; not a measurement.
{"formula": "NbOIBrCl", "space_group": "C2", "property": "refractive index and optical absorption", "method": {"name": "r²SCAN+rVV10 by independent particles, moved to HSE06's gap, without excitons, local fields, phonons or spin–orbit coupling", "program": "dft", "known_error": "In our tests on 54 crystals with direct gaps over 1.2 eV, it missed the refractive index measured below the gap by 3% on average, while Abbe numbers were about a quarter too high, and absorption near the edge was often only half the measured."}, "notes": ["Local fields would lower the index and the absorption most for light polarised perpendicular to its chains. If p, d or f levels of I form a band edge, spin–orbit coupling mixes them, which can brighten a weak or forbidden transition, though not one that parity forbids, and can shrink the spread between polarisations.", "The onsets share the error of HSE06's gap. In our tests on 25 oxides of early transition metals to which it gave 2 to 4 eV, HSE06 missed the measured gap, mostly an edge of absorption, by 0.4 eV on average, and was usually too wide.", "Coordinates of k are in the reciprocal axes of the conventional cell.", "The remaining notes are on the crystal's structure and ground state.", "The gap of a halide in r²SCAN+rVV10 is typically 25 to 35% too narrow, by our tests.", "With spin–orbit coupling a gap in r²SCAN+rVV10 is usually too narrow, so it needn't be nearer the real one than the gap without."], "caution": "Some of these results are doubtful; see the notes after them.", "structure": {"cell": {"a": 14.048, "b": 3.879, "c": 11.758, "beta": 121.7}, "sites": [["Nb", "4c", 0.1232, 0, 0.1873], ["O", "4c", 0.115, 0.5366, 0.173], ["I", "4c", 0.1579, 0.5421, 0.7101], ["Br", "4c", 0.1157, 0.0436, 0.3896], ["Cl", "4c", 0.0902, 0.0492, 0.953]], "relaxed_in": "r²SCAN+rVV10", "starting_structure": "a calculated one from the Open Quantum Materials Database"}, "values": {"refractive_index_at_long_wavelengths": 2.39, "electronic_permittivity": 5.72, "refractive_index_at_589_nm": 2.81, "refractive_index_at_589_nm_by_polarisation": {"at 19° from c": 2.53, "along b": 2.67, "at 13° from a": 3.18}, "birefringence_at_long_wavelengths": 0.291, "birefringence_at_589_nm": 0.652, "abbe_number": null, "onset_of_direct_absorption_at_1_per_μm_eV": 2.2, "onset_above_band_gap_eV": 0.1, "onset_of_direct_absorption_at_10_per_μm_eV": 2.67, "direct_absorption_at_589_nm_per_μm": 0, "efficiency_of_an_ideal_solar_cell_0.5_μm_thick_by_direct_absorption_percent": 17.9}, "ground_state": {"method": "r²SCAN+rVV10", "program": "dft", "energy_above_hull_meV_per_atom": 3, "magnetic_order": "none"}, "notes_on_the_results": {"notes": ["Every transition is moved up by 0.57 eV, which makes the least direct gap 2.11 eV, as in HSE06. That is also its band gap, to within 0.02 eV.", "The transition across r²SCAN+rVV10's least direct gap, at a point near k = (0.29, 0, −0.01), is weak: its Kane energy 2|p|²/m is 0.03 eV, as a mean over polarisations. The first transition at that point whose mean Kane energy is 1 eV or more lies 0.65 eV higher.", "Some polarisation reaches 1 per μm at 2.18 eV, and at 2.38 eV all of them do, a spread of 0.20 eV. The first polarisation lies nearly perpendicular to the bc plane and the last at 9° from c, 77° apart.", "Up to 9 eV, the mean ε₂, smoothed by 0.1 eV, has peaks of 8.5 at 2.9 eV and 4.7 at 6.0 eV.", "The mean index rises by 0.5500 from 656 to 486 nm, for an Abbe number of 3.3, which doesn't count, since the crystal absorbs at or near those wavelengths.", "Sunlight (AM1.5G) offers 12.4 mA/cm² above the band gap of 2.10 eV, of which a film 500 nm thick on a mirror, with no reflection at its front, absorbs 10.8. With only the radiative loss of a perfect absorber with that gap, a film's efficiency would be 17.9%.", "Spin–orbit coupling, which is left out, narrows the least direct gap by 0.12 eV, and may move the onsets by as much."]}, "run_times": {"this_property": ["HSE06 single point with band energies (10 atoms, 36 k-points, bands at 6 k-points): 49 s on 16 vCPUs (Intel Xeon).", "r²SCAN+rVV10 single point with independent-particle optics (10 atoms, 81 k-points, 110 bands, k·p interpolation between the k-points): 96 s on 4 vCPUs (Intel Xeon).", "r²SCAN+rVV10 single point with independent-particle optics (10 atoms, 81 k-points, 1 k-point for the optics, 29 empty bands): 56 s on 4 vCPUs (Intel Xeon).", "Together these used 23 vCPU-minutes."]}}